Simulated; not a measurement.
{"material": "amorphous SiO₂/largely crystalline HfO₂ with an oxide layer of 50% Be and 50% Y", "family": "dipole layers between amorphous silica and largely crystalline hafnia", "design": {"dopant": "Be", "codopant": "Y", "share": 50}, "added_cations_1e14_per_cm2": {"Be": 3.63, "Y": 3.63}, "method": "Learned potentials made this structure. NEP89 quenched the two films, and PET-MAD relaxed them, and then, with every mass set to 25 u, melted the middle of the stack at 5000 K, held it at 3200 K for 4.5 ps, cooled it to 1400 K in 9 ps and then to 100 K, and relaxed it. r²SCAN at 500 eV (PAW, Γ point, dipole correction) then relaxed it for up to 12 steps, towards 0.12 eV/Å. Atoms tagged 0 stayed where the potentials put them, and those tagged 2 moved as one body. The undoped stacks' and crystalline oxides' values were calculated beforehand in the DFT code, with the same PAW files. A threshold shift is the vacuum step of a blank, which is the same stack with a layer of HfO₂, less this stack's.", "check_against_measurements": "This method missed its check: for six elements, differences between mean shifts were 0.32 V off, where 0.25 was allowed and predicting no change gives 0.44. That supports a large change's direction, and not its size. The other quantities are unchecked. No measured shift was compared for Be. Measured with Y alone, in other stacks: −0.14 V for 0.1 nm of its oxide, and −0.22 V for 0.7 nm (Zheng et al., IEEE Transactions on Electron Devices, 2022).", "limits": "There is no silicon channel, gate metal or fixed charge, and the layer was put at the interface by hand. The potentials have no explicit long-range electrostatics. PET-MAD's energies favour large dipoles more than r²SCAN's do, so it probably exaggerates differences between layers. The slab's free faces can set its gap. The melt's height is fixed by an assumed volume for each oxide, which the added thickness mostly repeats.", "note": "This is one small glass. Its step scatters from glass to glass by 0.6 to 1.2 V, depending on the layer, so only the mean of many is a prediction. A state's shares are as the DFT code divides it among the atoms, and another division would give other shares.", "zero_of_the_shifts": "The blank only adds HfO₂ to HfO₂, which should shift nothing, yet its vacuum step lies 0.26 ± 0.05 V from that of the stack with no layer, for an unknown cause. So the zero of these shifts is unsure by about that much, and those from the blank were mostly more negative than the measured ones. This layer's mean shift is negative from the blank and positive from the stack with no layer, so the calculation doesn't show which way it moves a threshold.", "threshold_shift_of_all_cells_V": {"mean": -0.148, "standard_error": 0.07, "cells": 128, "mean_from_the_stack_with_no_layer": 0.117}, "r2SCAN": {"vacuum_step_hafnia_less_silica_eV": -1.477, "slab_gap_eV": 4.119, "highest_filled_state_shares": {"O": 0.95, "Si": 0.0, "Hf": 0.04, "Be": 0.0, "Y": 0.0}, "lowest_empty_state_shares": {"O": 0.45, "Si": 0.0, "Hf": 0.54, "Be": 0.01, "Y": 0.0}, "threshold_shift_V": 0.387, "largest_force_left_eV_per_angstrom": 0.322, "dopants": {"Be": {"effective_coordination_number": 3.53, "oxygen_bond_angstrom": 1.611, "share_of_its_oxygens_on_Si": 0.4, "share_of_its_oxygens_on_Hf": 0.6}, "Y": {"effective_coordination_number": 5.6, "oxygen_bond_angstrom": 2.287, "share_of_its_oxygens_on_Si": 0.42, "share_of_its_oxygens_on_Hf": 0.58}}, "Si_O_Si_bridges": 43, "oxygens_on_one_Si": 10, "O_O_bonds": 0}, "structure_from_the_learned_potentials": {"cell_angstrom": [10.5, 10.5, 29.0], "elements": "O O O Si O O Si Si O O O O O O Si O O Si Si O O O Si O O Si Si Si Si O O O Si Si O O O O O O O O O Si O Si O O O O O O Si Si Si O Si O Si O Si O O Si O Si Si O O O O O O O Hf Hf O O O Hf O O O Hf O Hf Hf O O O O Hf O Hf O O Hf O Hf O Hf O O Hf O Hf O O O O O O Hf O O O O Hf Hf Hf O O O O O Hf O Hf O O O Hf Hf Hf O O Hf O Hf O O O O O O Be O O O Y Be Be O O Y O O Be O Y O Y", "tags": "010101000100110001111001111100000010100001110011001100111000000011110011212111122111122221111111211112222122122221112211222111121211211221221121111111111111111111", "positions_angstrom": [[1.491, 1.993, 9.048], [2.364, 4.378, 10.478], [9.067, 2.102, 5.542], [5.319, 9.283, 11.716], [9.126, 8.83, 7.7], [3.347, 5.697, 12.593], [10.117, 4.784, 8.424], [3.852, 3.66, 6.711], [1.049, 8.034, 7.767], [4.996, 8.622, 10.289], [8.272, 7.332, 5.7], [5.706, 0.946, 8.269], [7.357, 2.027, 10.189], [0.451, 10.073, 9.282], [5.2, 6.271, 7.326], [8.322, 10.027, 5.505], [3.523, 3.583, 8.272], [0.756, 0.928, 10.091], [2.591, 9.608, 15.348], [1.814, 9.896, 16.793], [1.542, 0.593, 11.496], [2.605, 4.09, 5.799], [10.39, 8.672, 8.703], [5.449, 0.398, 11.502], [8.755, 6.362, 11.926], [8.404, 0.984, 10.954], [1.961, 1.032, 13.008], [7.652, 9.786, 13.248], [1.323, 4.971, 6.174], [8.034, 4.657, 5.896], [4.728, 7.453, 6.32], [4.507, 6.543, 8.773], [7.152, 0.854, 9.021], [3.943, 8.838, 6.616], [2.731, 7.185, 10.375], [4.949, 4.838, 6.622], [9.972, 4.976, 10.01], [9.481, 3.463, 7.72], [6.614, 1.457, 5.824], [8.233, 0.871, 7.802], [0.058, 4.29, 5.434], [7.85, 10.227, 10.009], [4.09, 10.262, 15.522], [3.876, 7.856, 9.432], [1.112, 4.947, 7.802], [1.286, 8.006, 6.154], [9.861, 1.567, 10.608], [3.773, 2.146, 10.435], [4.82, 10.1, 6.189], [6.773, 6.34, 7.587], [8.634, 8.6, 13.764], [10.074, 7.69, 9.969], [9.26, 3.594, 6.103], [5.319, 1.043, 6.679], [2.747, 3.05, 9.567], [6.868, 8.769, 12.141], [4.655, 1.789, 11.762], [9.29, 6.03, 7.785], [9.034, 8.709, 6.076], [0.013, 8.662, 5.426], [8.076, 6.075, 6.703], [2.578, 8.879, 5.766], [1.52, 6.485, 5.677], [8.101, 0.973, 6.179], [1.776, 10.378, 14.146], [2.407, 5.843, 11.282], [10.012, 6.368, 10.908], [0.872, 6.157, 11.792], [3.565, 8.89, 8.195], [4.25, 2.17, 6.283], [5.346, 3.062, 12.429], [1.328, 2.436, 13.495], [6.81, 5.42, 22.867], [1.47, 5.663, 17.302], [4.097, 5.657, 22.967], [4.102, 6.16, 19.257], [3.541, 1.44, 12.952], [9.266, 1.067, 17.675], [4.198, 4.744, 17.878], [4.214, 1.754, 23.007], [8.121, 0.305, 23.009], [2.516, 7.958, 15.114], [6.787, 4.349, 19.631], [5.834, 8.847, 18.032], [6.401, 2.561, 17.32], [6.879, 7.347, 22.181], [1.315, 3.613, 21.398], [5.176, 7.37, 23.4], [10.395, 3.537, 22.987], [4.66, 5.232, 15.039], [4.235, 10.206, 18.361], [8.648, 10.179, 19.169], [4.209, 2.912, 15.844], [2.609, 9.067, 18.908], [8.336, 1.198, 20.602], [8.081, 8.444, 17.967], [9.472, 9.127, 22.802], [3.143, 9.425, 20.833], [0.252, 4.882, 18.705], [5.987, 7.011, 19.248], [4.783, 1.225, 17.011], [7.938, 8.105, 23.574], [8.224, 6.23, 21.036], [9.088, 5.157, 22.561], [5.605, 2.004, 21.574], [0.904, 0.961, 17.783], [2.628, 2.164, 21.925], [4.808, 5.444, 21.152], [6.6, 10.326, 14.272], [2.243, 5.07, 22.404], [2.892, 0.046, 23.166], [8.397, 9.061, 21.092], [6.299, 3.926, 21.419], [2.786, 1.808, 17.485], [9.744, 6.624, 18.743], [0.003, 5.164, 20.879], [10.171, 6.817, 23.047], [4.087, 8.984, 22.637], [2.567, 3.748, 17.021], [8.582, 2.822, 16.741], [4.545, 3.704, 23.482], [5.405, 0.065, 23.127], [7.932, 3.344, 22.465], [7.058, 5.868, 17.015], [0.024, 9.318, 18.735], [7.75, 5.985, 18.947], [1.999, 4.135, 19.513], [9.299, 1.849, 22.344], [7.337, 3.76, 15.299], [0.12, 0.399, 22.954], [9.734, 3.074, 15.083], [5.794, 4.365, 16.434], [6.741, 0.164, 21.501], [0.968, 6.554, 15.571], [0.609, 3.032, 17.506], [2.791, 7.397, 22.863], [1.601, 0.268, 21.433], [6.674, 10.204, 19.376], [1.207, 6.874, 21.655], [5.712, 8.818, 21.234], [0.27, 1.931, 20.874], [8.913, 4.23, 18.116], [0.749, 8.843, 21.77], [3.945, 7.77, 18.046], [7.063, 6.483, 13.843], [7.892, 7.391, 12.81], [8.365, 0.554, 12.499], [1.786, 0.452, 19.425], [1.776, 4.3, 15.171], [4.793, 7.176, 14.171], [0.689, 3.237, 14.64], [9.855, 8.043, 17.997], [5.894, 8.197, 15.887], [2.304, 7.06, 19.873], [8.122, 7.462, 15.701], [9.765, 5.934, 14.749], [10.284, 7.794, 16.478], [5.783, 9.762, 15.44], [6.285, 10.443, 16.787], [3.661, 3.76, 13.734], [4.324, 8.786, 12.836], [8.425, 4.664, 13.687]]}, "structure_after_r2SCAN": {"cell_angstrom": [10.5, 10.5, 29.0], "elements": "O O O Si O O Si Si O O O O O O Si O O Si Si O O O Si O O Si Si Si Si O O O Si Si O O O O O O O O O Si O Si O O O O O O Si Si Si O Si O Si O Si O O Si O Si Si O O O O O O O Hf Hf O O O Hf O O O Hf O Hf Hf O O O O Hf O Hf O O Hf O Hf O Hf O O Hf O Hf O O O O O O Hf O O O O Hf Hf Hf O O O O O Hf O Hf O O O Hf Hf Hf O O Hf O Hf O O O O O O Be O O O Y Be Be O O Y O O Be O Y O Y", "tags": "010101000100110001111001111100000010100001110011001100111000000011110011212111122111122221111111211112222122122221112211222111121211211221221121111111111111111111", "positions_angstrom": [[1.491, 1.993, 9.048], [2.274, 4.406, 10.436], [9.067, 2.102, 5.542], [5.252, 9.31, 11.669], [9.126, 8.83, 7.7], [3.26, 5.747, 12.514], [10.117, 4.784, 8.424], [3.852, 3.66, 6.711], [1.049, 8.034, 7.767], [4.949, 8.612, 10.263], [8.272, 7.332, 5.7], [5.706, 0.946, 8.269], [7.366, 2.028, 10.178], [0.434, 10.085, 9.241], [5.2, 6.271, 7.326], [8.322, 10.027, 5.505], [3.523, 3.583, 8.272], [0.741, 0.928, 10.053], [2.286, 9.596, 15.194], [1.488, 9.892, 16.629], [1.569, 0.569, 11.405], [2.605, 4.09, 5.799], [10.39, 8.672, 8.703], [5.398, 0.422, 11.431], [8.625, 6.393, 11.864], [8.396, 0.972, 10.948], [1.899, 1.064, 12.91], [7.541, 9.804, 13.203], [1.323, 4.971, 6.174], [8.034, 4.657, 5.896], [4.728, 7.453, 6.32], [4.507, 6.543, 8.773], [7.152, 0.854, 9.021], [3.943, 8.838, 6.616], [2.639, 7.192, 10.298], [4.949, 4.838, 6.622], [9.928, 4.983, 10.002], [9.481, 3.463, 7.72], [6.614, 1.457, 5.824], [8.233, 0.871, 7.802], [0.058, 4.29, 5.434], [7.849, 10.224, 9.997], [3.777, 10.22, 15.349], [3.838, 7.844, 9.414], [1.112, 4.947, 7.802], [1.286, 8.006, 6.154], [9.858, 1.548, 10.619], [3.748, 2.227, 10.467], [4.82, 10.1, 6.189], [6.773, 6.34, 7.587], [8.495, 8.597, 13.706], [10.042, 7.705, 9.964], [9.26, 3.594, 6.103], [5.319, 1.043, 6.679], [2.716, 3.075, 9.558], [6.804, 8.816, 12.045], [4.626, 1.804, 11.774], [9.29, 6.03, 7.785], [9.034, 8.709, 6.076], [0.013, 8.662, 5.426], [8.076, 6.075, 6.703], [2.578, 8.879, 5.766], [1.52, 6.485, 5.677], [8.101, 0.973, 6.179], [1.516, 10.44, 14.016], [2.301, 5.876, 11.225], [9.915, 6.38, 10.897], [0.782, 6.188, 11.78], [3.565, 8.89, 8.195], [4.25, 2.17, 6.283], [5.327, 3.061, 12.47], [1.296, 2.513, 13.303], [6.402, 5.511, 22.685], [1.078, 5.736, 17.1], [3.69, 5.748, 22.785], [3.747, 6.259, 19.077], [3.494, 1.42, 12.934], [8.899, 1.152, 17.454], [3.762, 4.884, 17.678], [3.807, 1.846, 22.825], [7.714, 0.397, 22.827], [2.169, 7.968, 14.916], [6.37, 4.491, 19.453], [5.457, 8.916, 17.844], [5.653, 2.609, 17.484], [6.472, 7.439, 21.999], [0.908, 3.704, 21.216], [4.769, 7.461, 23.218], [9.988, 3.629, 22.804], [4.594, 5.179, 14.868], [3.845, 10.259, 18.245], [8.218, 10.304, 18.977], [3.782, 2.971, 15.711], [2.244, 9.125, 18.747], [7.935, 1.293, 20.414], [7.695, 8.499, 17.802], [9.065, 9.219, 22.62], [2.733, 9.492, 20.666], [-0.121, 5.06, 18.557], [5.607, 7.119, 19.091], [4.344, 1.269, 16.911], [7.531, 8.197, 23.392], [7.817, 6.322, 20.854], [8.68, 5.248, 22.379], [5.198, 2.095, 21.392], [0.52, 0.934, 17.582], [2.221, 2.255, 21.743], [4.401, 5.536, 20.97], [6.432, 10.322, 14.177], [1.836, 5.161, 22.222], [2.485, 0.138, 22.984], [7.99, 9.152, 20.91], [5.892, 4.017, 21.237], [2.308, 1.875, 17.304], [9.404, 6.793, 18.647], [-0.396, 5.261, 20.712], [9.764, 6.908, 22.865], [3.68, 9.075, 22.454], [2.177, 3.822, 16.836], [8.662, 2.97, 16.522], [4.138, 3.796, 23.3], [4.998, 0.156, 22.945], [7.525, 3.436, 22.283], [6.682, 5.932, 16.883], [-0.392, 9.474, 18.49], [7.387, 6.11, 18.781], [1.554, 4.138, 19.293], [8.892, 1.94, 22.162], [7.128, 3.703, 15.393], [-0.287, 0.491, 22.772], [9.542, 3.148, 14.705], [5.482, 4.321, 16.456], [6.334, 0.256, 21.319], [0.566, 6.6, 15.372], [0.149, 3.101, 17.189], [2.384, 7.489, 22.68], [1.194, 0.359, 21.251], [6.272, 10.286, 19.201], [0.8, 6.966, 21.473], [5.305, 8.91, 21.052], [-0.133, 2.015, 20.698], [8.58, 4.384, 17.984], [0.342, 8.935, 21.588], [3.563, 7.846, 17.851], [6.779, 6.564, 13.675], [7.718, 7.433, 12.7], [8.303, 0.57, 12.496], [1.393, 0.508, 19.245], [1.485, 4.45, 14.95], [4.487, 7.164, 14.092], [0.502, 3.36, 14.312], [9.463, 8.162, 17.82], [5.575, 8.255, 15.761], [1.919, 7.1, 19.692], [7.766, 7.491, 15.58], [9.336, 5.91, 14.694], [9.928, 7.849, 16.328], [5.475, 9.822, 15.29], [5.9, 10.54, 16.638], [3.495, 3.784, 13.626], [4.23, 8.832, 12.766], [7.953, 4.668, 13.608]]}, "run_times": ["melt and quench of 2 cells with the learned potential PET-MAD, 64 runs (162 atoms): 2,547 to 5,842 s each on 4 vCPUs (AMD EPYC, Intel Xeon).", "r²SCAN relaxation, 128 runs (162 atoms): 96 to 943 s each on 16 vCPUs (AMD EPYC, Intel Xeon).", "HSE06 single point, 4 runs (162 atoms): 410 to 901 s each on 16 vCPUs (AMD EPYC, Intel Xeon)."]}